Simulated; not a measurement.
{"formula": "GdFe3(BO3)4", "space_group": "R32", "property": "the paramagnet's gap, local moments and mass enhancement, from its d electrons' repulsion", "method": {"name": "DFT+DMFT, starting from the crystal as relaxed in r²SCAN+U (U = 2.5 eV on Fe)", "program": "w2dynamics 1.1.5; Quantum ESPRESSO 7.5; TRIQS 4.0.2", "settings": {"double_counting": "following", "kelvin": 600, "anion_u": true}, "run_in": "PBEsol+DMFT at 600 K", "by_quantity": ["band gap: PBEsol+DMFT at 600 K, paramagnetic"], "in_general": "Dynamical mean-field theory solves open d shells' density–density repulsion by quantum Monte Carlo, without magnetic order, spin–orbit coupling or correlations between atoms. It starts from DFT, with a fixed U lowering anions' p levels. U is from linear response (±0.5 eV), and J 70% of the atom's. Gaps are mostly within 1 eV of measurement (Fe₂O₃'s is nearly doubled), γ within about threefold. Some Mott insulators stay metallic. Its bands are r²SCAN's, or PBEsol's if that loop fails, lets a d count run away or loses a high spin. In our tests its gaps on r²SCAN's and PBEsol's bands differed by up to about 0.8 eV, either way. On r²SCAN's its γ was lower in 9 of 10 metals, typically by 15%, and so further below measurement in 8. On r²SCAN's bands over a third of the high-spin oxides of Mn, Fe and Co didn't settle, and so got no values. On PBEsol's, the fluoride MnF₂'s gap is 2 to 4 eV too narrow. Quantum ESPRESSO gives the bands and U. TRIQS gives the orbitals and lattice sums, and w2dynamics the Monte Carlo, which TRIQS repeats. Our own scripts run the loop, fit the self-energy, and derive gaps, masses and γ.", "caveats": ["A broad band may give none, though it holds many states. The gap is found from a self-energy that is continued from imaginary frequencies, so gaps that differ by under about 0.4 eV may differ only by noise.", "Hund's coupling, the double counting and the use of a U on anions were chosen here to suit measured gaps, masses and heat capacities, perhaps including this crystal's."]}, "values": {"paramagnet's_state_by_DMFT_(insulator_semimetal_bad_metal_damped_metal_or_Fermi_liquid)": "insulator", "paramagnet's_gap_by_DMFT_in_eV": 4.6, "magnetic_ions'_share_of_the_states_at_the_poorer_edge_of_the_gap_by_DMFT_taken_as_0_if_there_is_no_gap_or_a_wide_band_sets_it_in_%": 43, "mass_enhancement_by_DMFT": null, "electronic_heat_capacity_coefficient_γ_by_DMFT_per_formula_unit_in_mJ/(mol_K²)": null, "paramagnet's_largest_lasting_local_moment_along_one_axis_by_DMFT_in_μB": 4.7, "largest_instantaneous_local_moment_along_one_axis_by_DMFT_in_μB": 4.75}, "structure": {"cell": {"a": 9.578, "c": 7.6}, "sites": [["Gd", "3a", 0, 0, 0], ["Fe", "9d", 0.5488, 0, 0], ["B", "3b", 0, 0, 0.5], ["B", "9e", 0.4489, 0, 0.5], ["O", "9e", 0.5923, 0, 0.5], ["O", "9e", 0.8562, 0, 0.5], ["O", "18f", 0.0237, 0.2112, 0.1826]], "relaxed_in": "r²SCAN+U (U = 2.5 eV on Fe)", "starting_structure": "a measured one from the Crystallography Open Database"}, "notes_on_the_results": {"notes": ["The paramagnet is an insulator, with a gap of 4.6 eV, where the bands have none. In their nearest 0.5 eV, the main bodies of states are 43% Fe d on the filled side and 93% Fe d on the empty one.", "Fe's d shell holds 5.26 electrons with its share of the bonds (6.09 in the bands), and that number fluctuates by ±0.48. Electrons in each orbital, lowest level first: t₂g 1.02; t₂g 1.02; t₂g 1.02; eg 1.10; eg 1.10.", "Fe's moment is 4.75 μB at any instant, as a root mean square along one axis, and 4.72 μB of that lasts rather than being screened. Its d states peak at about −4.5, −2.6 and +2.4 eV from the middle of the gap. Peaks that lie over 1 eV away are rough, and may merge. A broad band may give none, though it holds many states. The gap is found from a self-energy that is continued from imaginary frequencies, so gaps that differ by under about 0.4 eV may differ only by noise."]}, "run_times": {"this_calculation": ["Quantum ESPRESSO, DFPT@PBEsol linear-response Hubbard U with its ground state (20 atoms, 1 perturbed atom, coarse k- and q-meshes): 2.4 min on 16 vCPUs (AMD EPYC)."]}}